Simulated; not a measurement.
{"material": "amorphous SiO₂/largely crystalline HfO₂ with an oxide layer of 75% V and 25% Y", "family": "dipole layers between amorphous silica and largely crystalline hafnia", "design": {"dopant": "V", "codopant": "Y", "share": 25}, "added_cations_1e14_per_cm2": {"V": 5.44, "Y": 1.81}, "method": "Learned potentials made this structure. NEP89 quenched the two films, and PET-MAD relaxed them, and then, with every mass set to 25 u, melted the middle of the stack at 5000 K, held it at 3200 K for 4.5 ps, cooled it to 1400 K in 9 ps and then to 100 K, and relaxed it. r²SCAN at 500 eV (PAW, Γ point, dipole correction) then relaxed it for up to 12 steps, towards 0.12 eV/Å. Atoms tagged 0 stayed where the potentials put them, and those tagged 2 moved as one body. The undoped stacks' and crystalline oxides' values were calculated beforehand in the DFT code, with the same PAW files. A threshold shift is the vacuum step of a blank, which is the same stack with a layer of HfO₂, less this stack's.", "check_against_measurements": "This method missed its check: for six elements, differences between mean shifts were 0.32 V off, where 0.25 was allowed and predicting no change gives 0.44. That supports a large change's direction, and not its size. The other quantities are unchecked. No measured shift was compared for V. Measured with Y alone, in other stacks: −0.14 V for 0.1 nm of its oxide, and −0.22 V for 0.7 nm (Zheng et al., IEEE Transactions on Electron Devices, 2022).", "limits": "There is no silicon channel, gate metal or fixed charge, and the layer was put at the interface by hand. The potentials have no explicit long-range electrostatics. PET-MAD's energies favour large dipoles more than r²SCAN's do, so it probably exaggerates differences between layers. The slab's free faces can set its gap. The melt's height is fixed by an assumed volume for each oxide, which the added thickness mostly repeats.", "note": "This is one small glass. Its step scatters from glass to glass by 0.6 to 1.2 V, depending on the layer, so only the mean of many is a prediction. A state's shares are as the DFT code divides it among the atoms, and another division would give other shares.", "zero_of_the_shifts": "The blank only adds HfO₂ to HfO₂, which should shift nothing, yet its vacuum step lies 0.26 ± 0.05 V from that of the stack with no layer, for an unknown cause. So the zero of these shifts is unsure by about that much, and those from the blank were mostly more negative than the measured ones.", "threshold_shift_of_all_cells_V": {"mean": -0.318, "standard_error": 0.074, "cells": 126, "mean_from_the_stack_with_no_layer": -0.05}, "r2SCAN": {"vacuum_step_hafnia_less_silica_eV": -1.262, "slab_gap_eV": 2.471, "highest_filled_state_shares": {"O": 0.96, "Si": 0.0, "Hf": 0.04, "Y": 0.0, "V": 0.0}, "lowest_empty_state_shares": {"O": 0.21, "Si": 0.0, "Hf": 0.02, "Y": 0.01, "V": 0.76}, "threshold_shift_V": -0.107, "largest_force_left_eV_per_angstrom": 0.108, "dopants": {"V": {"effective_coordination_number": 3.69, "oxygen_bond_angstrom": 1.709, "share_of_its_oxygens_on_Si": 0.3, "share_of_its_oxygens_on_Hf": 0.26}, "Y": {"effective_coordination_number": 6.02, "oxygen_bond_angstrom": 2.315, "share_of_its_oxygens_on_Si": 0.07, "share_of_its_oxygens_on_Hf": 0.64}}, "Si_O_Si_bridges": 44, "oxygens_on_one_Si": 8, "O_O_bonds": 0}, "structure_from_the_learned_potentials": {"cell_angstrom": [10.5, 10.5, 30.0], "elements": "O O Si O O O O Si Si O O Si O O O Si O O Si Si Si O O Si O O O Si O O Si Si O O O O O Si Si O O O Si Si O O Si O O Si O O O O O O O O O Si O Si Si O O O O Si Si O O Si Hf O O O Hf Hf O O O Hf O Hf O Hf Hf O O Hf Hf O O O O Hf O O O O Hf Hf O Hf Hf O O O O O O O O O Hf Hf Hf Hf O O O O O Hf O O Hf O O O O Hf O O O Hf Hf O O O Hf O O O O Y O V O O V O V O O O O O O O O O V V O O V Y O O", "tags": "10001011101011000110110111110011001110110101000100010101111001010000100011221212111121222222212221121212211211221112122212211111111212221122122111111111111111111111111111", "positions_angstrom": [[9.858, 3.158, 10.202], [0.514, 7.755, 8.198], [7.578, 5.099, 6.237], [5.448, 2.96, 7.591], [9.968, 0.817, 11.46], [6.96, 9.418, 6.02], [7.903, 9.986, 10.694], [9.078, 4.514, 10.671], [2.594, 0.569, 9.626], [1.35, 4.02, 5.652], [2.659, 1.047, 13.858], [0.034, 3.964, 6.637], [1.276, 1.497, 9.636], [5.705, 0.298, 18.864], [3.249, 5.728, 5.883], [6.077, 6.374, 8.49], [7.47, 6.648, 5.663], [9.776, 5.821, 9.914], [10.223, 1.591, 10.061], [3.808, 7.034, 6.647], [6.131, 3.324, 10.728], [7.49, 4.146, 10.375], [5.039, 7.69, 5.818], [3.956, 3.932, 12.534], [10.051, 6.56, 13.814], [5.466, 9.46, 10.203], [6.369, 1.692, 10.575], [2.565, 6.541, 11.197], [6.71, 7.757, 7.924], [0.316, 5.029, 7.828], [6.589, 0.147, 9.971], [3.428, 1.044, 12.415], [4.504, 6.445, 8.021], [2.979, 3.756, 7.724], [5.565, 3.813, 12.202], [2.882, 0.152, 11.177], [8.961, 4.32, 14.99], [4.164, 3.02, 8.548], [8.931, 5.378, 13.754], [3.778, 3.732, 14.175], [4.05, 3.232, 5.4], [1.929, 6.155, 9.729], [5.555, 2.891, 5.985], [8.906, 10.195, 11.973], [9.461, 0.794, 8.831], [3.743, 1.508, 8.956], [9.966, 0.881, 7.301], [3.796, 7.591, 11.045], [0.534, 10.145, 6.989], [2.902, 4.169, 6.132], [2.411, 9.718, 8.728], [6.05, 6.674, 10.08], [6.595, 4.036, 5.472], [3.144, 5.213, 11.963], [0.008, 2.388, 7.025], [4.965, 0.555, 12.674], [4.859, 6.671, 13.959], [1.347, 7.255, 11.997], [9.76, 8.904, 12.523], [0.559, 6.25, 8.839], [9.084, 4.483, 6.071], [5.367, 7.96, 10.861], [1.488, 8.949, 7.642], [4.841, 3.792, 9.811], [8.576, 0.774, 6.491], [6.12, 1.372, 5.81], [6.996, 5.216, 7.772], [7.029, 0.372, 6.746], [0.34, 7.808, 13.151], [2.605, 8.134, 6.756], [6.599, 0.377, 8.37], [6.583, 7.89, 6.299], [1.613, 9.165, 19.154], [5.387, 5.633, 20.469], [6.461, 5.566, 24.592], [1.542, 0.318, 22.786], [4.299, 0.345, 20.445], [2.653, 9.065, 23.068], [8.132, 5.624, 20.915], [9.319, 3.817, 22.588], [0.125, 3.328, 18.473], [9.033, 3.874, 16.979], [5.412, 9.002, 20.667], [6.941, 2.008, 19.169], [4.019, 2.068, 24.556], [1.623, 2.017, 19.258], [0.066, 0.315, 24.173], [4.072, 0.319, 22.592], [9.267, 2.068, 24.547], [2.656, 2.068, 23.077], [7.903, 5.566, 23.064], [9.266, 5.571, 24.543], [6.462, 9.061, 24.592], [1.917, 6.588, 16.388], [1.21, 2.066, 24.6], [5.317, 0.313, 24.177], [4.069, 3.815, 22.593], [2.896, 9.093, 20.909], [7.44, 2.58, 17.11], [6.788, 3.814, 22.785], [4.209, 3.846, 20.386], [5.316, 7.313, 24.17], [5.428, 2.117, 20.594], [5.317, 3.814, 24.178], [7.904, 2.065, 23.07], [8.15, 9.052, 20.93], [2.946, 5.562, 20.938], [1.539, 3.816, 22.787], [8.19, 2.024, 20.881], [9.192, 7.924, 16.249], [9.316, 7.315, 22.581], [6.789, 0.315, 22.783], [0.141, 5.54, 20.31], [7.839, 5.529, 17.293], [6.945, 5.484, 19.215], [0.064, 3.816, 24.176], [6.86, 9.151, 19.325], [2.653, 5.568, 23.07], [1.208, 5.569, 24.594], [9.32, 0.32, 22.585], [10.3, 5.529, 17.114], [4.067, 7.314, 22.586], [6.461, 2.062, 24.596], [4.104, 7.287, 20.458], [8.166, 0.248, 18.997], [5.676, 3.782, 18.692], [9.569, 0.312, 20.464], [0.269, 2.097, 20.784], [1.237, 2.944, 15.427], [1.579, 9.17, 17.038], [5.598, 7.464, 18.542], [0.064, 7.316, 24.168], [0.199, 9.024, 20.692], [1.536, 7.316, 22.776], [4.019, 9.064, 24.543], [7.903, 9.065, 23.062], [9.572, 7.313, 20.502], [2.9, 0.35, 18.994], [6.787, 7.315, 22.775], [1.21, 9.063, 24.592], [9.653, 3.779, 20.493], [9.268, 9.067, 24.538], [4.017, 5.569, 24.548], [2.921, 2.074, 20.924], [2.794, 7.407, 18.951], [5.493, 3.368, 16.332], [6.226, 8.037, 12.242], [2.706, 2.463, 14.993], [2.818, 3.719, 18.915], [7.47, 6.152, 13.791], [9.28, 6.914, 17.449], [3.612, 2.231, 16.399], [6.296, 0.36, 13.821], [0.404, 0.364, 18.926], [6.083, 1.58, 14.914], [1.308, 8.441, 14.314], [9.143, 4.689, 12.288], [8.109, 7.38, 18.975], [0.078, 7.57, 18.631], [6.096, 9.334, 14.477], [7.947, 0.338, 13.135], [4.75, 5.514, 16.693], [2.138, 8.115, 15.876], [5.099, 7.148, 16.813], [3.922, 8.255, 16.127], [3.305, 2.583, 11.886], [6.248, 7.421, 13.908], [1.576, 5.556, 18.53], [8.21, 3.838, 19.115], [6.456, 7.45, 15.934]]}, "structure_after_r2SCAN": {"cell_angstrom": [10.5, 10.5, 30.0], "elements": "O O Si O O O O Si Si O O Si O O O Si O O Si Si Si O O Si O O O Si O O Si Si O O O O O Si Si O O O Si Si O O Si O O Si O O O O O O O O O Si O Si Si O O O O Si Si O O Si Hf O O O Hf Hf O O O Hf O Hf O Hf Hf O O Hf Hf O O O O Hf O O O O Hf Hf O Hf Hf O O O O O O O O O Hf Hf Hf Hf O O O O O Hf O O Hf O O O O Hf O O O Hf Hf O O O Hf O O O O Y O V O O V O V O O O O O O O O O V V O O V Y O O", "tags": "10001011101011000110110111110011001110110101000100010101111001010000100011221212111121222222212221121212211211221112122212211111111212221122122111111111111111111111111111", "positions_angstrom": [[9.858, 3.182, 10.133], [0.514, 7.755, 8.198], [7.578, 5.099, 6.237], [5.448, 2.96, 7.591], [9.955, 0.857, 11.434], [6.96, 9.418, 6.02], [7.871, 10.015, 10.661], [9.063, 4.528, 10.595], [2.584, 0.574, 9.609], [1.35, 4.02, 5.652], [2.661, 1.06, 13.798], [0.034, 3.964, 6.637], [1.278, 1.517, 9.612], [5.53, 0.473, 18.614], [3.249, 5.728, 5.883], [6.077, 6.374, 8.49], [7.47, 6.648, 5.663], [9.763, 5.846, 9.878], [10.226, 1.614, 10.034], [3.808, 7.034, 6.647], [6.129, 3.342, 10.696], [7.479, 4.154, 10.305], [5.039, 7.69, 5.818], [3.951, 3.949, 12.471], [10.067, 6.586, 13.688], [5.423, 9.482, 10.145], [6.347, 1.714, 10.553], [2.568, 6.55, 11.135], [6.71, 7.757, 7.924], [0.316, 5.029, 7.828], [6.554, 0.166, 9.958], [3.43, 1.058, 12.361], [4.504, 6.445, 8.021], [2.979, 3.756, 7.724], [5.566, 3.843, 12.169], [2.846, 0.15, 11.159], [8.901, 4.37, 14.826], [4.164, 3.02, 8.548], [8.912, 5.445, 13.624], [3.751, 3.744, 14.108], [4.05, 3.232, 5.4], [1.952, 6.126, 9.676], [5.555, 2.891, 5.985], [8.881, 10.236, 11.919], [9.461, 0.794, 8.831], [3.743, 1.508, 8.956], [9.966, 0.881, 7.301], [3.796, 7.598, 11.009], [0.534, 10.145, 6.989], [2.902, 4.169, 6.132], [2.411, 9.718, 8.728], [6.054, 6.687, 10.08], [6.595, 4.036, 5.472], [3.128, 5.226, 11.92], [0.008, 2.388, 7.025], [4.967, 0.568, 12.587], [4.85, 6.695, 13.838], [1.32, 7.282, 11.864], [9.707, 8.904, 12.38], [0.559, 6.25, 8.839], [9.084, 4.483, 6.071], [5.357, 7.99, 10.82], [1.488, 8.949, 7.642], [4.831, 3.818, 9.794], [8.576, 0.774, 6.491], [6.12, 1.372, 5.81], [6.996, 5.216, 7.772], [7.029, 0.372, 6.746], [0.306, 7.845, 12.998], [2.605, 8.134, 6.756], [6.599, 0.377, 8.37], [6.583, 7.89, 6.299], [1.439, 9.338, 18.903], [5.207, 5.795, 20.197], [6.274, 5.742, 24.317], [1.355, 0.494, 22.511], [4.123, 0.513, 20.177], [2.466, 9.24, 22.793], [7.94, 5.822, 20.648], [9.132, 3.992, 22.312], [-0.052, 3.468, 18.241], [8.92, 3.992, 16.806], [5.24, 9.175, 20.402], [6.77, 2.166, 18.933], [3.832, 2.244, 24.281], [1.462, 2.174, 18.996], [-0.12, 0.49, 23.898], [3.885, 0.494, 22.317], [9.08, 2.243, 24.272], [2.469, 2.243, 22.802], [7.716, 5.741, 22.789], [9.079, 5.746, 24.268], [6.275, 9.236, 24.317], [1.801, 6.745, 16.182], [1.023, 2.242, 24.325], [5.13, 0.488, 23.902], [3.882, 3.99, 22.318], [2.719, 9.27, 20.638], [7.308, 2.724, 16.905], [6.601, 3.989, 22.51], [4.034, 4.014, 20.113], [5.129, 7.488, 23.895], [5.251, 2.289, 20.344], [5.13, 3.99, 23.903], [7.718, 2.24, 22.795], [7.967, 9.217, 20.651], [2.756, 5.738, 20.645], [1.352, 3.992, 22.512], [8.022, 2.189, 20.621], [9.085, 8.039, 15.959], [9.13, 7.49, 22.306], [6.602, 0.49, 22.508], [-0.054, 5.707, 20.055], [7.701, 5.659, 17.046], [6.777, 5.644, 18.958], [-0.123, 3.991, 23.9], [6.681, 9.322, 19.058], [2.466, 5.743, 22.795], [1.022, 5.744, 24.319], [9.134, 0.495, 22.31], [10.157, 5.677, 16.888], [3.88, 7.489, 22.311], [6.275, 2.238, 24.321], [3.935, 7.458, 20.192], [7.995, 0.41, 18.733], [5.512, 3.934, 18.443], [9.399, 0.478, 20.196], [0.105, 2.254, 20.532], [1.195, 2.958, 15.34], [1.441, 9.342, 16.793], [5.404, 7.622, 18.31], [-0.123, 7.491, 23.892], [0.018, 9.191, 20.429], [1.349, 7.492, 22.5], [3.832, 9.239, 24.268], [7.716, 9.24, 22.787], [9.38, 7.488, 20.23], [2.729, 0.514, 18.724], [6.6, 7.49, 22.5], [1.024, 9.238, 24.317], [9.492, 3.934, 20.25], [9.081, 9.242, 24.263], [3.83, 5.744, 24.273], [2.746, 2.24, 20.65], [2.629, 7.594, 18.689], [5.398, 3.518, 16.118], [6.215, 8.155, 12.191], [2.664, 2.473, 14.926], [2.636, 3.884, 18.656], [7.478, 6.261, 13.668], [9.118, 7.05, 17.185], [3.575, 2.304, 16.325], [6.289, 0.407, 13.75], [0.228, 0.53, 18.662], [6.029, 1.641, 14.806], [1.26, 8.57, 14.102], [9.118, 4.702, 12.198], [7.929, 7.547, 18.684], [-0.103, 7.738, 18.363], [6.06, 9.402, 14.426], [7.953, 0.381, 13.098], [4.578, 5.649, 16.511], [2.039, 8.269, 15.672], [4.948, 7.276, 16.595], [3.825, 8.409, 15.867], [3.316, 2.595, 11.821], [6.222, 7.483, 13.834], [1.419, 5.743, 18.322], [8.037, 4.006, 18.894], [6.382, 7.521, 15.807]]}, "run_times": ["melt and quench of 2 cells with the learned potential PET-MAD, 64 runs (170 atoms): 2,615 to 6,395 s each on 4 vCPUs (AMD EPYC, Intel Xeon).", "r²SCAN relaxation, 128 runs (170 atoms): 99 to 728 s each on 16 vCPUs (AMD EPYC, Intel Xeon).", "HSE06 single point, 4 runs (170 atoms): 606 to 1,028 s each on 16 vCPUs (AMD EPYC, Intel Xeon)."]}